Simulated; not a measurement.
{"formula": "Tb2MgGe2", "space_group": "P4/mbm", "property": "plasma frequency and Fermi velocity", "method": {"name": "r²SCAN", "program": "Our DFT code and BoltzTraP2 26.3.1", "known_error": "In our tests on 28 metals, its plasma frequencies missed the measured ones by 13% in the median and were mostly too high, most of all in the magnets Fe and FeSn, at 1.7 and 2.6 times the measured."}, "notes": ["BoltzTraP2 interpolated the bands from 240 irreducible k-points. The sums over the Fermi surface are at 300 K, without spin–orbit coupling. The plasma frequency is Drude's, unscreened. All electrons are taken to have one mean free path λ, which isn't calculated. Correlations that make electrons heavier are left out.", "The remaining notes are on the crystal's structure and ground state.", "Tb is calculated as trivalent, with its 4f electrons held in the core, so their moment and levels are left out. Its PAW file is pslibrary's, regenerated with an added f projector that was set by agreement with VASP."], "structure": {"cell": {"a": 7.272, "c": 4.245}, "sites": [["Tb", "4g", 0.178, 0.678, 0], ["Mg", "2b", 0, 0, 0.5], ["Ge", "4h", 0.3778, 0.8778, 0.5]], "relaxed_in": "r²SCAN", "starting_structure": "a calculated one from the Materials Project"}, "values": {"plasma_frequency_eV": 2.63, "rms_fermi_velocity_1e5_m_per_s": 4.83, "resistivity_times_mean_free_path_1e-16_ohm_m2": 35.7, "lowest_plasma_frequency_eV": 2.29, "highest_plasma_frequency_eV": 3.2, "resistivity_times_mean_free_path_along_best_axis_1e-16_ohm_m2": 23.9, "resistivity_times_mean_free_path_along_worst_axis_1e-16_ohm_m2": 47.4}, "ground_state": {"method": "r²SCAN", "program": "our DFT code", "energy_above_hull_meV_per_atom": 0, "magnetic_order_without_4f_moments": "none"}, "notes_on_the_results": {"notes": ["The plasma frequency is 2.29 eV in the ab plane and 3.20 along c, with a root mean square of 2.63. On their own k-mesh, these sums have 0.25 states per eV and atom at the Fermi level.", "The resistivity times λ is 47.4 × 10⁻¹⁶ Ω m² in the ab plane and 23.9 along c, with a harmonic mean of 35.7."]}, "run_times": {"this_property": ["Our DFT code, r²SCAN single point with band energies (10 atoms, 192 k-points, bands at 48 k-points): 19 s on 4 vCPUs (AMD EPYC).", "Our DFT code, r²SCAN single point with band energies, 4 runs (10 atoms, 192 k-points): from 11 s (bands at 240 k-points) to 13 s (bands at 320 k-points) on 16 vCPUs (AMD EPYC), summing to 49 s.", "BoltzTraP2, band interpolation and Boltzmann transport, 3 runs (10 atoms, 5 bands): from 3 s (48 irreducible k-points) to 4 s (240 irreducible k-points) on 4 vCPUs (AMD EPYC), summing to 10 s.", "Together these used 15 vCPU-minutes."]}}